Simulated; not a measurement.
{"formula": "Pd3B", "space_group": "Pnma", "property": "phonon spectrum", "method": {"name": "harmonic phonons by finite displacements in r²SCAN", "program": "The DFT code for the forces and phonopy 4.13 for the interpolation, with our own scripts for the force constants and sums", "known_error": "In our tests on crystals that r²SCAN makes metals without moments, the entropy at 298 K was typically 2% from the measured one and at worst 13% too low (13 crystals), the highest optical frequency at Γ, without any longitudinal shift, typically 4% and at worst 14% (14), and the zone's boundary wasn't tested."}, "notes": ["The force constants are from frozen waves at 12 distinct wavevectors, on a superlattice that is at least 10 Å across.", "The electrons are smeared by 0.15 eV, which weakens any anomaly that comes from the Fermi surface.", "The sums over the modes are given whether or not the crystal survives to each temperature, and leave out anharmonicity, thermal expansion and the electrons' part.", "The k-points can move a metal's low modes far: in our tests a denser mesh raised one by half in one metal, and made a large imaginary one real in another.", "An instability that the Fermi surface causes between the calculated wavevectors could be missed, as could a weak one to a uniform strain.", "The Debye temperature is that of a Debye spectrum with the same mean frequency, and can lie far from the usual one, which rests on the sound waves.", "The dispersion's lines are in the reciprocal axes of the conventional cell, and run from Γ up to the wave that doubles the primitive cell. A point with * is interpolated, which is least sure for the lowest branches, and can make a real mode imaginary.", "Wavevectors q are in the reciprocal axes of the conventional cell."], "structure": {"cell": {"a": 5.483, "b": 7.629, "c": 4.862}, "sites": [["Pd", "4c", 0.0387, 0.25, 0.1587], ["Pd", "8d", 0.1791, 0.0718, 0.6762], ["B", "4c", 0.3886, 0.25, 0.9349]], "relaxed_in": "r²SCAN", "starting_structure": "a measured one from the Crystallography Open Database"}, "values": {"has_imaginary_modes": false, "highest_frequency_cm-1": 542, "optical_frequencies_at_gamma_cm-1": [67, 71, 75, 82, 99, 103, 103, 111, 112, 116, 118, 120, 125, 130, 140, 151, 154, 157, 159, 163, 163, 170, 173, 179, 181, 183, 184, 190, 197, 203, 210, 212, 232, 329, 331, 349, 355, 364, 409, 430, 433, 441, 451, 539, 542], "frequencies_at_zone_boundary_cm-1": {"q = (0, 1/2, 0)": [40, 40, 48, 48, 83, 83, 95, 95, 110, 110, 110, 110, 118, 118, 121, 121, 127, 127, 140, 140, 144, 144, 159, 159, 172, 172, 179, 179, 190, 190, 195, 195, 211, 211, 219, 219, 329, 329, 352, 352, 385, 385, 433, 433, 446, 446, 541, 541], "q = (0, 0, 1/2)": [51, 51, 76, 76, 83, 83, 97, 97, 98, 98, 110, 110, 120, 120, 120, 120, 132, 132, 138, 138, 138, 138, 154, 154, 167, 167, 174, 174, 186, 186, 200, 200, 203, 203, 227, 227, 326, 326, 383, 383, 389, 389, 422, 422, 480, 480, 504, 504], "q = (1/2, 0, 0)": [65, 65, 69, 69, 91, 91, 92, 92, 110, 110, 118, 118, 127, 127, 138, 138, 139, 139, 144, 144, 153, 153, 156, 156, 162, 162, 162, 162, 186, 186, 198, 198, 202, 202, 220, 220, 340, 340, 365, 365, 395, 395, 403, 403, 489, 489, 504, 504], "q = (1/2, 0, 1/2)": [72, 72, 90, 90, 98, 98, 103, 103, 105, 105, 116, 116, 118, 118, 124, 124, 132, 132, 137, 137, 146, 146, 157, 157, 166, 166, 174, 174, 179, 179, 181, 181, 209, 209, 224, 224, 347, 347, 362, 362, 368, 368, 376, 376, 516, 516, 519, 519], "q = (1/2, 1/2, 0)": [73, 73, 73, 73, 87, 87, 87, 87, 119, 119, 119, 119, 134, 134, 134, 134, 137, 137, 137, 137, 148, 148, 148, 148, 162, 162, 162, 162, 194, 194, 194, 194, 211, 211, 211, 211, 354, 354, 354, 354, 399, 399, 399, 399, 497, 497, 497, 497], "q = (0, 1/2, 1/2)": [75, 75, 82, 82, 84, 84, 98, 98, 99, 99, 106, 106, 116, 116, 118, 118, 127, 127, 133, 133, 146, 146, 149, 149, 163, 163, 179, 179, 187, 187, 193, 193, 210, 210, 225, 225, 325, 325, 382, 382, 384, 384, 424, 424, 480, 480, 504, 504], "q = (1/2, 1/2, 1/2)": [89, 89, 89, 89, 104, 104, 104, 104, 109, 109, 109, 109, 118, 118, 118, 118, 128, 128, 128, 128, 151, 151, 151, 151, 167, 167, 167, 167, 184, 184, 184, 184, 216, 216, 216, 216, 352, 352, 352, 352, 375, 375, 375, 375, 516, 516, 516, 516]}, "dispersion_cm-1": {"(ζ, 0, 0)": {"ζ = 0": [0, 0, 0, 67, 71, 75, 82, 99, 103, 103, 111, 112, 116, 119, 120, 125, 130, 139, 151, 154, 157, 159, 163, 163, 170, 173, 179, 181, 183, 184, 190, 197, 203, 210, 212, 232, 329, 331, 349, 355, 364, 409, 430, 433, 441, 451, 539, 542], "ζ = 1/4*": [35, 37, 74, 75, 76, 87, 91, 97, 104, 105, 106, 109, 117, 120, 121, 130, 132, 145, 146, 153, 155, 155, 158, 160, 166, 172, 176, 178, 181, 189, 190, 194, 206, 207, 209, 229, 330, 340, 356, 362, 369, 395, 427, 433, 450, 461, 524, 535], "ζ = 1/2": [65, 65, 69, 69, 91, 91, 92, 92, 110, 110, 118, 118, 127, 127, 138, 138, 139, 139, 144, 144, 153, 153, 156, 156, 162, 162, 162, 162, 186, 186, 198, 198, 202, 202, 220, 220, 340, 340, 365, 365, 395, 395, 403, 403, 489, 489, 504, 504]}, "(0, ζ, 0)": {"ζ = 0": [0, 0, 0, 67, 71, 75, 82, 99, 103, 103, 111, 112, 116, 119, 120, 125, 130, 139, 151, 154, 157, 159, 163, 163, 170, 173, 179, 181, 183, 184, 190, 197, 203, 210, 212, 232, 329, 331, 349, 355, 364, 409, 430, 433, 441, 451, 539, 542], "ζ = 1/4*": [19, 25, 51, 59, 66, 78, 84, 103, 105, 106, 111, 112, 116, 118, 120, 123, 134, 135, 140, 144, 154, 155, 158, 165, 170, 173, 175, 182, 183, 185, 195, 202, 207, 210, 211, 229, 329, 330, 350, 354, 370, 401, 431, 433, 443, 450, 540, 542], "ζ = 1/2": [40, 40, 48, 48, 83, 83, 95, 95, 110, 110, 110, 110, 118, 118, 121, 121, 127, 127, 140, 140, 144, 144, 159, 159, 172, 172, 179, 179, 190, 190, 195, 195, 211, 211, 219, 219, 329, 329, 352, 352, 385, 385, 433, 433, 446, 446, 541, 541]}, "(0, 0, ζ)": {"ζ = 0": [0, 0, 0, 67, 71, 75, 82, 99, 103, 103, 111, 112, 116, 119, 120, 125, 130, 139, 151, 154, 157, 159, 163, 163, 170, 173, 179, 181, 183, 184, 190, 197, 203, 210, 212, 232, 329, 331, 349, 355, 364, 409, 430, 433, 441, 451, 539, 542], "ζ = 1/4": [29, 42, 66, 78, 79, 81, 91, 96, 99, 99, 110, 111, 112, 115, 116, 117, 125, 134, 140, 152, 152, 156, 159, 161, 170, 171, 173, 181, 185, 188, 189, 190, 206, 216, 222, 223, 326, 329, 363, 367, 371, 406, 431, 437, 453, 453, 527, 530], "ζ = 1/2": [51, 51, 76, 76, 83, 83, 97, 97, 98, 98, 110, 110, 120, 120, 120, 120, 132, 132, 138, 138, 138, 138, 154, 154, 167, 167, 174, 174, 186, 186, 200, 200, 203, 203, 227, 227, 326, 326, 383, 383, 389, 389, 422, 422, 480, 480, 504, 504]}}, "density_of_states": {"bin_width_cm-1": 40, "percent_of_modes": [1, 7, 22, 21, 17, 8, 0, 0, 5, 8, 3, 2, 4, 2]}, "mean_frequency_cm-1": 208, "mean_frequency_by_element_cm-1": {"Pd": 144, "B": 400}, "debye_temperature_of_the_mean_frequency_K": 399, "widest_gap_cm-1": 93, "branch_groups": [{"branches": 36, "range_cm-1": [0, 232], "kinetic_energy_percent": {"Pd": 98}}, {"branches": 12, "range_cm-1": [325, 542], "kinetic_energy_percent": {"B": 94}}], "zero_point_energy_meV_per_atom": 38.7, "vibrational_free_energy_meV_per_atom": {"50 K": 38, "100 K": 35, "200 K": 18, "298 K": -9, "600 K": -133, "1000 K": -357}, "vibrational_entropy_J_per_K_mol_atoms": {"50 K": 2.9, "100 K": 10.1, "200 K": 22.1, "298 K": 30.7, "600 K": 47.1, "1000 K": 59.6}, "isochoric_heat_capacity_J_per_K_mol_atoms": {"50 K": 6.5, "100 K": 14.1, "200 K": 20.2, "298 K": 22.5, "600 K": 24.3, "1000 K": 24.7}, "isochoric_specific_heat_at_298_K_J_per_g_K": 0.272, "mean_on_site_force_constant_N_per_m": {"Pd": 151, "B": 108}, "rms_displacement_along_one_axis_at_298_K_Å": {"Pd": 0.076, "B": 0.095}, "rms_displacement_along_one_axis_at_0_K_Å": {"Pd": 0.036, "B": 0.066}, "rms_displacement_by_axis_at_298_K_Å": {"Pd": {"a": 0.073, "b": 0.076, "c": 0.078}, "B": {"a": 0.079, "b": 0.109, "c": 0.093}}}, "ground_state": {"method": "r²SCAN", "program": "dft", "energy_above_hull_meV_per_atom": 0, "magnetic_order": "none"}, "notes_on_the_results": {"notes": ["The zone's boundary is listed only where a wave doubles the cell. The softest mode there has 96% of its kinetic energy on Pd, and moves the atoms mostly along c."]}, "run_times": {"this_property": ["r²SCAN single point, 86 runs: from 18 s (16 atoms, 512 k-points) to 7.4 min (64 atoms, 128 k-points) on 16 vCPUs (AMD EPYC), summing to 4.5 h.", "phonopy, phonon spectrum and thermal properties from given force constants (16 atoms): 2 s on 4 vCPUs (Intel Xeon).", "phonopy, phonon density of states from given force constants (16 atoms): 2 s on 4 vCPUs (Intel Xeon).", "phonopy, phonon dispersion from given force constants (16 atoms): 1 s on 4 vCPUs (Intel Xeon).", "Together these used 72 vCPU-hours."]}}